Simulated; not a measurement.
{"formula": "Ba3As2S8", "space_group": "R-3m", "property": "band gap", "method": {"name": "HSE06, without phonons or spin–orbit coupling, but for the values that name the coupling", "program": "dft", "known_error": "In our tests on 150 semiconductors to which it gave 1 to 4 eV, HSE06 missed the measured gap by 0.3 eV on average, and was up to about 1 eV too narrow in ionic ones."}, "structure": {"cell": {"a": 6.718, "c": 26.252}, "sites": [["Ba", "3a", 0, 0, 0], ["Ba", "6c", 0, 0, 0.2119], ["As", "6c", 0, 0, 0.4095], ["S", "6c", 0, 0, 0.3278], ["S", "18h", 0.1578, 0.8422, 0.1028]], "relaxed_in": "r²SCAN+rVV10", "starting_structure": "a calculated one from the Open Quantum Materials Database"}, "values": {"band_gap_eV": 1.91, "gap_type": "direct", "valence_top_at": "Γ", "conduction_bottom_at": "Γ", "least_direct_gap_eV": 1.91, "band_gap_with_spin_orbit_eV": 1.91}, "ground_state": {"method": "r²SCAN+rVV10", "program": "dft", "energy_above_hull_meV_per_atom": 42, "band_gap_eV": 1.25, "magnetic_order": "none"}, "notes_on_the_results": {"notes": ["Spin–orbit coupling doesn't change the gap in r²SCAN on this structure, and so is taken not to change HSE06's.", "The remaining notes are on the crystal's structure and ground state.", "The crystal lies 42 meV per atom above another structure of this formula, one built by analogy with a form of Ba₃P₂S₈, in space group P2_1/c."]}, "run_times": {"this_property": ["HSE06 single point with band energies (13 atoms, 49 k-points, bands at 3 k-points): 32 s on 16 vCPUs (AMD EPYC).", "r²SCAN single point, 2 runs (13 atoms): 11 s (36 k-points) and 20 s (196 k-points) on 4 vCPUs (Intel Xeon).", "r²SCAN single point with band energies, 2 runs (13 atoms, 36 k-points): 11 s (bands at 3 k-points) and 18 s (bands at 39 k-points) on 4 vCPUs (Intel Xeon).", "r²SCAN+SOC single point with band energies (13 atoms, 36 k-points, with a search for the band edges over many further k-points): 11 s on 16 vCPUs (AMD EPYC).", "Together these used 15 vCPU-minutes.", "Of these, the runs added for a study of the band edges with spin–orbit coupling (methods run: r²SCAN, r²SCAN+SOC) used 6.9 vCPU-minutes.", "A calculation may also rest on runs that weren't added for it."]}}